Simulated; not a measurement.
{"material": "amorphous SiO₂/largely crystalline HfO₂ with an oxide layer of 75% Pm and 25% Sn", "family": "dipole layers between amorphous silica and largely crystalline hafnia", "design": {"dopant": "Sn", "codopant": "Pm", "share": 75}, "added_cations_1e14_per_cm2": {"Pm": 5.44, "Sn": 1.81}, "method": "Learned potentials made this structure. NEP89 quenched the two films, and PET-MAD relaxed them, and then, with every mass set to 25 u, melted the middle of the stack at 5000 K, held it at 3200 K for 4.5 ps, cooled it to 1400 K in 9 ps and then to 100 K, and relaxed it. r²SCAN in our DFT code at 500 eV (PAW, Γ point, dipole correction) then relaxed it for up to 12 steps, towards 0.12 eV/Å. Atoms tagged 0 stayed where the potentials put them, and those tagged 2 moved as one body. The undoped stacks' and crystalline oxides' values were calculated beforehand in our DFT code, with the same PAW files. A threshold shift is the vacuum step of a blank, which is the same stack with a layer of HfO₂, less this stack's. The learned potential is poor for open 4f shells, so it melted La in place of Pm, and only the DFT relaxation tells the two apart. There Pm is trivalent, with its 4f electrons held in the core, so their levels are left out of the gap.", "check_against_measurements": "This method missed its check: for six elements, differences between mean shifts were 0.32 V off, where 0.25 was allowed and predicting no change gives 0.44. That supports a large change's direction, and not its size. The other quantities are unchecked. No measured shift was compared for Pm. No measured shift was compared for Sn.", "limits": "There is no silicon channel, gate metal or fixed charge, and the layer was put at the interface by hand. The potentials have no explicit long-range electrostatics. PET-MAD's energies favour large dipoles more than r²SCAN's do, so it probably exaggerates differences between layers. The slab's free faces can set its gap. The melt's height is fixed by an assumed volume for each oxide, which the added thickness mostly repeats.", "note": "This is one small glass. Its step scatters from glass to glass by 0.6 to 1.2 V, depending on the layer, so only the mean of many is a prediction. A state's shares are as our DFT code divides it among the atoms, and another division would give other shares.", "caution": "Some of these results are doubtful; see the notes after them.", "zero_of_the_shifts": "The blank only adds HfO₂ to HfO₂, which should shift nothing, yet its vacuum step lies 0.26 ± 0.05 V from that of the stack with no layer, for an unknown cause. So the zero of these shifts is unsure by about that much, and those from the blank were mostly more negative than the measured ones.", "threshold_shift_of_all_cells_V": {"mean": -0.425, "standard_error": 0.08, "cells": 123, "mean_from_the_stack_with_no_layer": -0.168}, "left_out_of_the_mean_because": "the gap was under 0.2 eV", "r2SCAN": {"vacuum_step_hafnia_less_silica_eV": -0.573, "slab_gap_eV": 0.034, "highest_filled_state_shares": {"O": 0.85, "Si": 0.01, "Hf": 0.02, "Pm": 0.02, "Sn": 0.1}, "lowest_empty_state_shares": {"O": 0.63, "Si": 0.03, "Hf": 0.01, "Pm": 0.01, "Sn": 0.32}, "threshold_shift_V": -0.815, "largest_force_left_eV_per_angstrom": 0.374, "dopants": {"Pm": {"effective_coordination_number": 4.96, "oxygen_bond_angstrom": 2.344, "share_of_its_oxygens_on_Si": 0.45, "share_of_its_oxygens_on_Hf": 0.69}, "Sn": {"effective_coordination_number": 3.82, "oxygen_bond_angstrom": 1.99, "share_of_its_oxygens_on_Si": 0.38, "share_of_its_oxygens_on_Hf": 0.75}}, "Si_O_Si_bridges": 39, "oxygens_on_one_Si": 18, "O_O_bonds": 0}, "structure_from_the_learned_potentials": {"cell_angstrom": [10.5, 10.5, 29.0], "elements": "O O O Si O O Si Si O O O O O O Si O O Si Si O O O Si O O Si Si Si Si O O O Si Si O O O O O O O O O Si O Si O O O O O O Si Si Si O Si O Si O Si O O Si O Si Si O O O O O O O Hf O O O Hf O O O Hf O O O O Hf Hf Hf O Hf Hf Hf O Hf Hf O Hf O Hf Hf O O O Hf Hf O O O O O Hf O O O Hf O O O Hf Hf O Hf O Hf Hf O O O O O O O O O Hf O O O O O O O O O O O Pm Pm O Pm Sn O O O O Sn O Pm O O O Pm Pm", "tags": "001010111011001110000110000011110101011110001100110011000111111100001100212122211211121222112121112111212212211112122212222121111112221122221212111111111111111111111", "positions_angstrom": [[1.993, 1.491, 8.638], [4.124, 2.274, 7.241], [7.0, 8.171, 14.958], [9.264, 4.665, 5.717], [8.474, 9.551, 10.228], [5.684, 2.677, 5.21], [4.725, 10.138, 9.297], [3.976, 5.904, 12.152], [7.809, 1.405, 9.553], [8.797, 4.752, 7.271], [1.103, 1.837, 13.646], [1.074, 5.619, 9.192], [2.145, 7.383, 7.701], [10.11, 0.345, 8.393], [6.296, 4.712, 10.511], [6.986, 8.469, 12.225], [3.214, 3.757, 9.457], [0.971, 0.713, 7.63], [4.201, 2.12, 5.635], [4.209, 0.537, 5.273], [8.827, 8.846, 5.726], [9.302, 10.294, 17.91], [8.604, 0.098, 8.974], [0.707, 1.694, 6.348], [6.186, 9.282, 5.706], [2.077, 8.446, 6.468], [9.853, 7.606, 6.036], [4.667, 9.713, 6.094], [5.328, 1.896, 15.293], [5.93, 9.194, 9.894], [9.826, 4.722, 12.027], [6.565, 4.562, 8.89], [0.854, 7.152, 8.666], [9.848, 3.516, 10.912], [7.365, 2.613, 7.34], [4.918, 5.464, 10.889], [4.688, 10.034, 7.682], [3.371, 9.72, 9.968], [8.302, 6.655, 13.471], [0.647, 8.117, 9.878], [3.974, 7.424, 15.208], [10.065, 7.369, 7.662], [2.804, 2.816, 5.062], [7.881, 3.848, 8.258], [5.158, 1.199, 9.66], [6.48, 1.626, 10.501], [1.689, 9.894, 7.073], [1.978, 3.761, 7.339], [9.448, 2.29, 11.949], [7.466, 5.506, 11.203], [3.549, 8.567, 5.793], [7.71, 10.076, 7.73], [2.893, 7.829, 14.055], [1.962, 4.613, 10.114], [2.926, 2.761, 8.208], [8.186, 3.61, 5.044], [1.425, 3.113, 5.954], [1.509, 7.015, 13.953], [10.476, 1.127, 12.611], [6.707, 0.499, 11.656], [7.03, 9.522, 11.032], [6.34, 3.136, 11.063], [6.466, 1.949, 14.192], [6.87, 7.464, 13.5], [9.304, 6.249, 5.3], [7.235, 2.443, 5.718], [7.643, 9.903, 6.119], [7.726, 0.898, 5.427], [8.938, 3.659, 9.557], [0.917, 3.428, 10.523], [0.268, 4.088, 5.383], [0.856, 7.983, 5.485], [8.234, 4.816, 23.904], [8.934, 8.357, 20.273], [1.69, 3.064, 23.528], [7.214, 1.602, 19.514], [8.231, 1.317, 23.9], [0.218, 10.065, 22.143], [9.604, 8.314, 22.429], [4.276, 1.227, 20.318], [6.796, 5.277, 15.381], [0.216, 3.066, 22.141], [4.827, 5.505, 15.087], [7.411, 4.375, 19.014], [9.55, 4.859, 20.322], [2.941, 10.072, 21.945], [3.756, 8.34, 20.163], [1.69, 10.065, 23.53], [1.69, 6.563, 23.524], [6.941, 6.564, 23.532], [3.99, 1.045, 14.99], [3.156, 2.977, 19.904], [4.356, 8.316, 22.426], [2.856, 10.102, 19.781], [2.984, 8.316, 23.896], [8.306, 10.184, 19.657], [8.466, 6.51, 19.465], [0.793, 0.554, 11.379], [6.937, 3.064, 23.529], [10.438, 6.98, 18.71], [5.583, 1.016, 18.516], [3.063, 3.696, 16.935], [0.541, 1.315, 23.956], [1.852, 1.566, 19.444], [2.984, 4.814, 23.894], [9.604, 1.315, 22.429], [8.738, 3.033, 19.693], [5.793, 8.318, 23.957], [5.466, 3.063, 22.138], [3.958, 10.278, 18.126], [9.59, 1.213, 20.34], [4.604, 3.001, 18.413], [2.068, 0.681, 14.977], [2.943, 6.566, 21.94], [2.512, 9.424, 13.99], [5.469, 6.566, 22.142], [4.352, 1.314, 22.429], [0.543, 4.817, 23.954], [6.257, 6.796, 19.398], [8.192, 10.065, 21.945], [6.939, 10.065, 23.528], [9.602, 4.815, 22.429], [8.234, 8.315, 23.902], [0.478, 1.124, 17.992], [0.543, 8.312, 23.955], [0.517, 8.473, 17.451], [8.531, 6.612, 15.665], [9.074, 2.123, 15.176], [9.802, 8.137, 15.919], [2.351, 7.718, 17.733], [1.055, 9.729, 19.059], [8.191, 6.565, 21.946], [0.219, 6.564, 22.135], [5.792, 4.814, 23.953], [4.202, 4.793, 20.33], [2.164, 4.23, 18.688], [4.355, 4.814, 22.424], [5.79, 1.314, 23.955], [2.937, 3.06, 21.941], [2.983, 1.316, 23.904], [1.879, 2.135, 16.584], [8.188, 3.068, 21.944], [8.051, 6.716, 17.57], [5.47, 10.066, 22.136], [6.066, 1.208, 16.607], [2.468, 5.461, 11.399], [3.784, 4.888, 13.413], [4.729, 3.392, 15.68], [1.837, 9.129, 11.425], [8.078, 3.655, 13.994], [4.544, 5.609, 17.329], [1.988, 6.445, 19.596], [5.6, 4.986, 18.873], [9.835, 2.7, 18.132], [6.528, 9.719, 18.773], [5.642, 6.429, 13.305], [0.941, 10.316, 16.392], [9.113, 6.646, 11.52], [9.713, 5.09, 15.147], [4.923, 8.1, 17.801], [3.554, 7.491, 12.509], [9.685, 10.498, 13.43], [2.581, 5.012, 15.686], [8.391, 0.117, 15.309], [1.16, 4.8, 13.91]]}, "structure_after_r2SCAN": {"cell_angstrom": [10.5, 10.5, 29.0], "elements": "O O O Si O O Si Si O O O O O O Si O O Si Si O O O Si O O Si Si Si Si O O O Si Si O O O O O O O O O Si O Si O O O O O O Si Si Si O Si O Si O Si O O Si O Si Si O O O O O O O Hf O O O Hf O O O Hf O O O O Hf Hf Hf O Hf Hf Hf O Hf Hf O Hf O Hf Hf O O O Hf Hf O O O O O Hf O O O Hf O O O Hf Hf O Hf O Hf Hf O O O O O O O O O Hf O O O O O O O O O O O Pm Pm O Pm Sn O O O O Sn O Pm O O O Pm Pm", "tags": "001010111011001110000110000011110101011110001100110011000111111100001100212122211211121222112121112111212212211112122212222121111112221122221212111111111111111111111", "positions_angstrom": [[1.993, 1.491, 8.638], [4.124, 2.274, 7.241], [7.077, 7.962, 14.972], [9.264, 4.665, 5.717], [8.402, 9.543, 10.243], [5.684, 2.677, 5.21], [4.698, 10.241, 9.284], [4.0, 5.911, 12.022], [7.85, 1.43, 9.558], [8.797, 4.752, 7.271], [1.038, 1.799, 13.612], [1.084, 5.593, 9.115], [2.145, 7.383, 7.701], [10.11, 0.345, 8.393], [6.354, 4.845, 10.374], [6.9, 8.668, 12.32], [3.246, 3.756, 9.444], [0.971, 0.713, 7.63], [4.201, 2.12, 5.635], [4.209, 0.537, 5.273], [8.827, 8.846, 5.726], [9.248, 10.004, 17.795], [8.594, 0.101, 8.972], [0.707, 1.694, 6.348], [6.186, 9.282, 5.706], [2.077, 8.446, 6.468], [9.853, 7.606, 6.036], [4.667, 9.713, 6.094], [5.293, 1.923, 15.092], [5.844, 9.277, 9.951], [9.985, 5.028, 11.7], [6.547, 4.599, 8.771], [0.854, 7.152, 8.666], [9.887, 3.627, 10.851], [7.365, 2.613, 7.34], [4.958, 5.535, 10.775], [4.688, 10.034, 7.682], [3.304, 9.87, 9.931], [8.489, 6.909, 13.223], [0.508, 7.89, 10.074], [3.987, 7.334, 15.054], [10.065, 7.369, 7.662], [2.804, 2.816, 5.062], [7.881, 3.848, 8.258], [5.175, 1.296, 9.63], [6.502, 1.746, 10.468], [1.689, 9.894, 7.073], [1.978, 3.761, 7.339], [9.524, 2.527, 12.022], [7.492, 5.904, 10.788], [3.549, 8.567, 5.793], [7.71, 10.076, 7.73], [2.927, 7.782, 13.918], [1.977, 4.604, 10.043], [2.926, 2.761, 8.208], [8.186, 3.61, 5.044], [1.425, 3.113, 5.954], [1.517, 7.021, 13.699], [10.31, 1.173, 12.676], [6.686, 0.636, 11.638], [6.952, 9.639, 11.064], [6.455, 3.293, 10.962], [6.426, 2.173, 14.018], [6.933, 7.487, 13.424], [9.304, 6.249, 5.3], [7.235, 2.443, 5.718], [7.643, 9.903, 6.119], [7.726, 0.898, 5.427], [8.928, 3.687, 9.549], [0.952, 3.404, 10.487], [0.268, 4.088, 5.383], [0.856, 7.983, 5.485], [8.145, 4.674, 23.73], [8.775, 8.195, 20.093], [1.601, 2.921, 23.354], [7.096, 1.443, 19.332], [8.143, 1.174, 23.726], [0.13, 9.922, 21.969], [9.516, 8.171, 22.255], [4.19, 1.118, 20.12], [6.956, 5.006, 15.146], [0.128, 2.923, 21.967], [4.984, 5.394, 14.944], [7.247, 4.24, 19.1], [9.495, 4.7, 20.171], [2.852, 9.929, 21.771], [3.681, 8.22, 19.942], [1.602, 9.922, 23.356], [1.602, 6.42, 23.35], [6.852, 6.422, 23.358], [4.003, 1.013, 14.73], [3.05, 2.855, 19.718], [4.268, 8.174, 22.253], [2.775, 10.04, 19.606], [2.896, 8.174, 23.722], [8.154, 10.014, 19.521], [8.466, 6.299, 19.327], [0.402, 0.182, 11.589], [6.848, 2.921, 23.355], [10.466, 6.897, 18.719], [5.486, 0.921, 18.281], [2.934, 3.679, 16.757], [0.453, 1.173, 23.782], [1.761, 1.489, 19.177], [2.896, 4.671, 23.721], [9.516, 1.172, 22.255], [8.599, 2.873, 19.624], [5.705, 8.176, 23.783], [5.378, 2.921, 21.965], [3.865, 10.179, 17.924], [9.468, 1.035, 20.148], [4.499, 2.917, 18.212], [2.083, 0.624, 14.899], [2.854, 6.424, 21.767], [2.539, 9.38, 13.798], [5.38, 6.424, 21.968], [4.263, 1.171, 22.255], [0.455, 4.675, 23.78], [6.276, 6.7, 18.998], [8.104, 9.922, 21.772], [6.851, 9.922, 23.355], [9.514, 4.672, 22.255], [8.146, 8.172, 23.728], [0.296, 1.029, 17.71], [0.455, 8.169, 23.781], [0.555, 8.285, 17.395], [8.608, 6.244, 15.484], [9.41, 1.52, 16.082], [9.746, 7.931, 15.842], [2.359, 7.518, 17.631], [1.016, 9.652, 18.836], [8.102, 6.422, 21.772], [0.13, 6.421, 21.961], [5.704, 4.672, 23.78], [4.11, 4.717, 20.142], [2.105, 4.216, 18.533], [4.267, 4.672, 22.251], [5.702, 1.171, 23.781], [2.849, 2.918, 21.768], [2.894, 1.174, 23.73], [1.874, 2.003, 16.436], [8.1, 2.926, 21.771], [8.38, 6.053, 17.379], [5.382, 9.923, 21.962], [6.042, 1.245, 16.399], [2.487, 5.464, 11.315], [3.832, 4.907, 13.286], [4.617, 3.383, 15.505], [1.948, 9.131, 11.398], [8.44, 2.908, 14.586], [4.558, 5.532, 17.075], [1.983, 6.304, 19.535], [5.503, 4.877, 18.691], [9.825, 2.742, 18.096], [6.458, 9.605, 18.427], [5.783, 6.396, 13.192], [0.922, 10.085, 16.172], [9.151, 6.781, 11.324], [9.781, 4.795, 14.775], [4.74, 8.008, 17.737], [3.627, 7.499, 12.365], [9.2, 11.071, 13.681], [2.371, 4.933, 15.497], [8.584, -0.619, 15.593], [1.288, 4.822, 13.608]]}, "notes_on_the_results": {"known_limit": "Where our DFT code holds a lanthanide's 4f shell in the core, it uses pslibrary's PAW files with an added f projector. That projector was set by agreement with VASP, so a repeat in VASP isn't wholly independent. "}, "run_times": ["melt and quench of 2 cells with the learned potential PET-MAD, 64 runs (165 atoms): 2,199 to 6,314 s each on 4 vCPUs (AMD EPYC, Intel Xeon).", "r²SCAN relaxation in our DFT code, 126 runs (165 atoms): 157 to 1,215 s each on 16 vCPUs (AMD EPYC, Intel Xeon).", "HSE06 single point in our DFT code, 4 runs (165 atoms): 413 to 1,012 s each on 16 vCPUs (AMD EPYC, Intel Xeon)."]}